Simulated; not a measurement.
{"film": "amorphous In–Ga–Zn oxide (In:Ga:Zn = 1:3:2)", "defect": "one H in an oxygen vacancy", "method": "Plane-wave PAW DFT in VASP 6.6.1, with the potentials In_d, Ga_d_GW, Zn, O and H, at 450 eV, in a periodic amorphous cell of about 72 metal atoms, made self-consistent at the one k-point (¼, ¼, ¼). Each run begins with a rough one in PBEsol, which in a charged cell gives a BRMIX warning, as it starts from neutral atoms. Every run is a single point at a structure that r²SCAN relaxed in our DFT code, in a cell that a learned potential had quenched. A defect's structure is a minimum from a search about one site. It needn't be the lowest there, nor its charge the stable one. The cell has one defect for about 100 O, and a uniform background cancels any charge. Its O are matched to the perfect film's by the least movement, which also names any vacant site, and a distance from the defect is from the nearest of that site and its H. r²SCAN and LAK are meta-GGAs, and HSE06 is a screened hybrid. A shift is a core electron's binding energy, as XPS sees it, less its element's mean in the perfect cell. An initial-state shift has no hole, and is that of the depth of r²SCAN's 1s level, for the metals too. A shift with the hole comes from the cost in total energy of taking an electron from one atom's O 1s, In 3d, Ga 2p or Zn 2p shell and out of the cell, while the valence electrons relax, without spin, and the atoms and the other core electrons are held. That cost less the 1s level's depth is set against its mean over eight O, or two atoms of that metal, drawn at random from the perfect cell, and the difference is added to the initial-state shift. A defect's cell is aligned with the perfect one on the levels of the half of the atoms that lie furthest from the defect. The atoms described are any hydroxyl's O, the nearest metal to any H on metal and, where electrons are trapped, the nearby metal or pair of metals whose spheres gain most s electrons in r²SCAN. Beside an H, those must also match the metals that hold the electrons in our DFT code. If that leaves no O or no metal, the most changed one is added, which is that within 4 Å whose 1s level the defect moves most, up or down. In, Ga and Zn count as bonded to O within 2.65, 2.35 and 2.5 Å, and to H within 2.45, 2.2 and 2.25, and H to O within 1.3.", "film's_making": "The film is modelled by 8 cubic, periodic and stoichiometric cells of 168 atoms, with no surface and no hydrogen of their own. A learned potential cooled each from a melt, at 10 K/ps from 1,900 to 700 K, at no pressure. r²SCAN relaxed the cells to zero pressure, though a cube keeps a shear stress of about 1 GPa, and aged them: it put a vacancy (neutral, and +2) or a proton at each O, or a hydride beside each metal atom, relaxed, undid that and relaxed again, and kept any form that was over 0.04 eV lower with no O–O or metal–metal bond. A wider search can still find lower ones. A sputtered or ALD film isn't made so, and its structure may differ.", "known_errors": "An initial-state shift can have the wrong sign beside a defect: in our first 450 or so defects, r²SCAN's hole added 0.4 to 1.0 eV at a hydroxyl, and took 0.3 to 1.0 eV from a metal with trapped electrons, 0.2 ± 0.1 from a hydride's metal and 0.1 ± 0.2 from an O beside a vacancy. Beside a charged defect that was alone, with no free carriers, the shifts would be roughly 0.2 eV higher for each positive charge and lower for each negative one, which can be 100% of them, and that isn't added. The few drawn atoms leave the zero of the shifts with a hole unsure by about 0.04 eV, or 8% of a shift of 0.5 eV. In five defects' cells, a cutoff of 600 eV or four k-points moved r²SCAN's shifts by at most 0.01 eV, or 2% of their mean size. Between gases, such shifts were within about 5% of those of PySCF with all electrons, though each metal had only two or three gases. No larger cell was tried, and no second code has repeated a film.", "lab_check": "Against hydroxyls' measured O 1s shifts in eight crystalline hydroxides and oxyhydroxides, r²SCAN's were 14% (0.16 eV) off on average, mostly too small, which passes our bar of 25%. LAK's and HSE06's were 12% off. In amorphous InGaZnO₄, ZnGa₂O₄ and ZnAl₂O₄, seven separations of O 1s from a metal's line, less the same in that metal's own oxide, were 92% (0.23 eV) off in r²SCAN, which misses that bar, though the sources themselves scatter by 0.1 to 0.3 eV. The shifts of metal–metal bonds in GaSe and InSe had the right sign and were 33% too small, but are too few for a test. No shift at a vacancy or a hydride was checked.", "series": "XPS shifts: single H atoms in oxygen vacancies in amorphous In–Ga–Zn oxide (In:Ga:Zn = 1:3:2)", "cell": {"name": "cell 6, site 134", "atoms_with_no_defect": "In12 Ga36 Zn24 O96", "side_Å": 12.77, "film's_density_g/cm³": 5.48}, "charge": "−1", "hydrogen_is": "H on metal", "metals_about_the_vacant_site_in_the_perfect_film": "Ga2Zn", "atoms_within_4_Å_of_the_defect_or_described_below,_by_their_numbers_in_this_cell,_xyz_in_Å": "the vacant site: -0.94 0.62 1.20; H 167: 0.00 0.00 0.00; Ga 15: -1.25 0.61 -0.64; Ga 16: -0.41 -0.51 2.15; Zn 53: -2.51 0.56 1.93; O 99: 2.13 -0.52 -0.86; O 107: -2.82 1.43 0.03; O 138: 1.42 -0.40 2.12; O 146: -0.47 1.71 -1.94; O 151: -2.36 -0.72 -1.31; O 75: -0.92 -2.29 1.33; Ga 38: -0.18 3.30 1.85; O 97: 1.00 2.65 0.55; O 164: -2.05 3.24 1.93; O 159: 0.07 2.35 3.38; O 155: -3.65 -0.98 1.39; Ga 22: 0.93 2.74 -1.27; Zn 59: 1.55 -1.90 -2.20; In 6: 2.90 -1.27 0.98; O 93: -0.17 -0.71 4.17; O 129: -3.09 1.14 3.76; Zn 67: -2.66 -2.20 0.22; O 132: -0.13 -0.88 -3.45; Ga 36: 0.38 -3.53 0.58; In 1: -1.18 1.19 4.76; Ga 12: 3.10 0.41 -2.08; Ga 41: -0.41 0.98 -3.66; In 7: -3.39 3.47 0.34; O 102: 0.01 -3.69 -1.23; O 165: 2.59 2.20 -1.97; Zn 55: -4.16 0.20 -1.03", "about_this_form": ["In r²SCAN this form's highest filled level lies over the conduction edge or within 0.3 eV of it, so in a larger cell the band may take its electrons.", "Its H is bonded as at charge +1, and metals nearby trap the two further electrons. Except in Ga-rich films with no In, such forms nearly always lie over their site's form at +1 in HSE06, even with the Fermi level at the conduction edge."], "atoms": [{"line": "O 1s of atom 93", "is": "the most changed O within 4 Å", "neighbours_(and_how_many_O_each_metal_has)": "Ga at 1.87 Å (4 O), Ga at 2.05 Å (3 O), In at 2.23 Å (6 O), In at 2.23 Å (6 O)", "from_the_defect_Å": 3.35, "in_the_perfect_film": "Ga at 1.90 Å (4 O), Ga at 1.91 Å (4 O), In at 2.23 Å (6 O), In at 2.47 Å (6 O)", "moved_from_there_Å": 0.21, "initial-state_shift_in_r²SCAN_eV": -0.12, "of_which_the_change_from_the_perfect_film_eV": -0.51, "shift_with_the_hole_eV": {"r²SCAN": -0.35, "LAK": -0.38, "HSE06": -0.38}}, {"line": "Ga 2p of atom 15", "is": "the nearest metal to an H on metal", "neighbours": "O at 1.86, 1.87 and 1.89 Å; H at 1.53 Å; nearest metal Zn at 2.86 Å", "from_the_defect_Å": 1.53, "in_the_perfect_film": "O at 1.81, 1.83, 1.83 and 1.88 Å; nearest metal Zn at 2.75 Å", "moved_from_there_Å": 0.23, "initial-state_shift_in_r²SCAN_eV": -0.07, "of_which_the_change_from_the_perfect_film_eV": -0.27, "shift_with_the_hole_eV": {"r²SCAN": -0.29, "LAK": -0.32, "HSE06": -0.33}}, {"line": "Ga 2p of atom 16", "is": "a metal with a share of the trapped electrons", "neighbours": "O at 1.83, 2.02 and 2.05 Å; nearest metal Zn at 2.37 Å", "from_the_defect_Å": 1.56, "in_the_perfect_film": "O at 1.80, 1.82, 1.88 and 1.90 Å; nearest metal In at 3.11 Å", "moved_from_there_Å": 0.35, "s_electrons_gained_in_r²SCAN": 0.16, "initial-state_shift_in_r²SCAN_eV": -0.41, "of_which_the_change_from_the_perfect_film_eV": -0.45, "shift_with_the_hole_eV": {"r²SCAN": -0.9, "LAK": -0.93, "HSE06": -0.95}}, {"line": "Zn 2p of atom 53", "is": "a metal with a share of the trapped electrons", "neighbours": "O at 1.99, 2.00 and 2.11 Å; nearest metal Ga at 2.37 Å", "from_the_defect_Å": 1.74, "in_the_perfect_film": "O at 1.95, 1.99, 1.99, 2.10 and 2.33 Å; nearest metal Ga at 2.75 Å", "moved_from_there_Å": 0.46, "s_electrons_gained_in_r²SCAN": 0.1, "initial-state_shift_in_r²SCAN_eV": 0.2, "of_which_the_change_from_the_perfect_film_eV": 0.28, "shift_with_the_hole_eV": {"r²SCAN": -0.41, "LAK": -0.46, "HSE06": -0.52}}], "other_atoms_within_4_Å": {"columns": "the atom (and its neighbours), its distance from the defect in Å, its initial-state shift in r²SCAN, and the change in that from the perfect film, in eV", "rows": ["O 99 (InGaZn) 2.35 -0.55 -0.09", "O 107 (InGaZn2) 2.36 -0.07 -0.03", "O 138 (In2Ga) 2.58 -0.80 -0.34", "O 146 (Ga3) 2.63 0.21 -0.41", "O 151 (InGaZn2) 2.79 0.06 -0.23", "O 75 (InGa2Zn) 2.81 0.32 -0.41", "Ga 38 (4 O) 2.87 -0.15 -0.07", "O 97 (Ga2Zn) 2.88 0.07 0.12", "O 164 (InGaZn, was InGaZn2) 2.94 -0.16 -0.28", "O 159 (InGa2) 2.96 -0.33 -0.05", "O 155 (GaZn2) 3.16 -0.41 -0.13", "Ga 22 (4 O) 3.16 0.08 -0.01", "Zn 59 (5 O) 3.30 -0.15 0.06", "In 6 (5 O) 3.31 -0.19 -0.17", "O 129 (InGaZn2) 3.38 -0.05 -0.20", "Zn 67 (5 O) 3.44 0.04 -0.11", "O 132 (InGaZn2) 3.57 0.16 -0.04", "Ga 36 (4 O) 3.60 -0.02 -0.15", "In 1 (6 O) 3.62 -0.02 0.05", "Ga 12 (4 O) 3.75 0.09 -0.01", "Ga 41 (4 O) 3.81 -0.14 -0.10", "In 7 (5 O) 3.86 -0.13 -0.04", "O 102 (InGa2) 3.89 0.03 -0.04", "O 165 (Ga2Zn) 3.93 0.49 0.00", "Zn 55 (5 O) 3.94 -0.18 -0.12"]}, "initial-state_shifts_in_r²SCAN_of_the_cell's_95_O": {"mean_change_from_the_perfect_film_of_the_15_within_4_Å_eV": -0.18, "greatest_eV": {"here": 0.87, "at_the_same_sites_in_the_perfect_film": 0.85}, "number_over_+0.8_eV": {"here": 1, "at_the_same_sites_in_the_perfect_film": 1}}, "rough_addition_to_the_shifts_beside_the_defect_if_it_were_alone,_with_no_background_or_free_carriers,_as_a_point_charge_in_the_film's_calculated_static_permittivity_eV": -0.23, "mean_seconds_for_one_hole_on_16_vCPUs,_with_the_last_two_starting_from_r²SCAN's_orbitals": {"the start in PBEsol": 219, "r²SCAN": 366, "LAK": 372, "HSE06": 2484}, "run_times": ["r²SCAN ground state, with core levels and field gradients, in VASP, 2 runs (168 atoms): 1,163 to 1,169 s each on 16 vCPUs (AMD EPYC).", "single points with a core hole in r²SCAN, then LAK, then HSE06, in VASP, 4 runs (168 atoms): 2,532 to 4,409 s each on 16 vCPUs (AMD EPYC, Intel Xeon).", "LAK ground state, with core levels and field gradients, in VASP (168 atoms): 620 s on 16 vCPUs (AMD EPYC).", "HSE06 ground state, with core levels and field gradients, in VASP (168 atoms): 4,545 s on 16 vCPUs (AMD EPYC)."]}